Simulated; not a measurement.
{"formula": "Ni2SbSe2", "space_group": "P6_3/mmc", "property": "Mössbauer parameters", "of": {"nucleus": "121Sb"}, "method": {"name": "r²SCAN+rVV10", "program": "dft", "known_error": "In our tests its isomer shifts missed 16 measured ones by 0.5 mm/s on average, and its quadrupole couplings missed 83 measured ones of various elements, three of them Sb's, by 10% in the median."}, "notes": ["The parameters are for atoms at rest. Velocities are for the γ ray of 37.13 keV. The coupling is eQVzz, for the ground level's tabulated quadrupole moment Q of −543 mb (Stone, IAEA, INDC(NDS)-0833, 2021).", "The isomer shift is against InSb, from the density at the nucleus by a straight line that is fitted to the measured shifts of 16 sites. In our tests that line put InSb itself at +0.47 mm/s, and not at zero. How well it ranks similar crystals hasn't been tested.", "Spin–orbit coupling is left out, which can move the gradients at and beside Sb. In our tests it moved some heavy elements' by next to nothing, and Bi's in Bi₂Se₃ by over half."], "structure": {"cell": {"a": 3.734, "c": 14.951}, "sites": [["Ni", "4e", 0, 0, 0.1591], ["Sb", "2c", "1/3", "2/3", 0.25], ["Se", "4f", "1/3", "2/3", 0.5884]], "relaxed_in": "r²SCAN+rVV10", "starting_structure": "a calculated one from the Alexandria database"}, "values": {"sites": {"Sb": {"isomer_shift_mm_per_s": -0.04, "quadrupole_coupling_mm_per_s": -7.36, "Vzz_1e21_V_per_m2": 16.8, "asymmetry": 0, "Vzz_axis": "along c"}}}, "ground_state": {"method": "r²SCAN+rVV10", "program": "dft", "energy_above_hull_meV_per_atom": 29, "magnetic_order": "none"}, "notes_on_the_results": {"notes": ["By Löwdin's projections, Sb's valence shell holds 1.71 s and 3.30 p electrons, of which the p orbital along the axis of Vzz holds 1.00 electrons, and the two across it 1.15 each on average. These counts move charge from anions to cations, so they compare only between sites with like neighbours, and to about 0.03 electron. In our tests an imbalance of under 0.2 electron followed the gradient poorly. In a few test crystals an s electron was worth about −19 mm/s of shift, and a p electron +1."]}, "run_times": {"this_property": ["r²SCAN+rVV10 single point with electric field gradients, 2 runs (10 atoms): 12 s (1,445 k-points) and 23 s (2,904 k-points) on 16 vCPUs.", "r²SCAN+rVV10 single point (10 atoms, 676 k-points): 36 s on 4 vCPUs (AMD EPYC).", "Together these used 12 vCPU-minutes."]}}